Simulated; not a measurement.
{"formula": "MgCd2ZnTe4", "space_group": "I-4", "property": "electric field gradients and quadrupole couplings", "method": {"name": "r²SCAN+rVV10", "program": "dft", "known_error": "In our tests on 74 crystals, 83 quadrupole couplings of various elements lay typically 10% from the measured ones, and within 25% four times in five, though small ones can be far off."}, "notes": ["The gradients are for atoms at rest. Vzz is the tensor's principal value of largest size. A coupling is the size of eQVzz/h, for the isotope's tabulated quadrupole moment Q (Stone, IAEA, INDC(NDS)-0833, 2021). A site's number counts its element's sites in the structure's order.", "Spin–orbit coupling is left out, which can move the gradients at and beside Te. In our tests it moved some heavy elements' by next to nothing, and Bi's in Bi₂Se₃ by over half.", "The remaining notes are on the crystal's structure and ground state.", "The gap in r²SCAN+rVV10 is typically 20 to 30% too narrow, by our tests.", "With spin–orbit coupling a gap in r²SCAN+rVV10 is usually too narrow, so it needn't be nearer the real one than the gap without."], "structure": {"cell": {"a": 6.389, "c": 12.758}, "sites": [["Mg", "2a", 0, 0, 0], ["Cd", "2b", 0, 0, 0.5], ["Cd", "2c", 0, 0.5, 0.25], ["Zn", "2d", 0, 0.5, 0.75], ["Te", "8g", 0.2346, 0.2595, 0.871]], "relaxed_in": "r²SCAN+rVV10", "starting_structure": "a calculated one from the Open Quantum Materials Database"}, "values": {"sites": {"Mg": {"Vzz_1e21_V_per_m2": -0.185, "asymmetry": 0.0, "isotope": "25Mg", "quadrupole_coupling_size_MHz": 0.889, "highest_NQR_line_MHz": 0.267}, "Cd1": {"Vzz_1e21_V_per_m2": -0.52, "asymmetry": 0.0}, "Cd2": {"Vzz_1e21_V_per_m2": 2.03, "asymmetry": 0.0}, "Zn": {"Vzz_1e21_V_per_m2": -0.105, "asymmetry": 0.0, "Vzz_axis": "along c", "isotope": "67Zn", "quadrupole_coupling_size_MHz": 0.309, "highest_NQR_line_MHz": 0.093}, "Te": {"Vzz_1e21_V_per_m2": -10.7, "asymmetry": 0.27}}}, "ground_state": {"method": "r²SCAN+rVV10", "program": "dft", "energy_above_hull_meV_per_atom": 8, "magnetic_order": "none"}, "run_times": {"this_property": ["r²SCAN+rVV10 single point with electric field gradients (8 atoms, 128 k-points): 16 s on 4 vCPUs (AMD EPYC)."]}}